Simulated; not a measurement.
{"formula": "RuIrGaSi", "space_group": "F-43m", "property": "Bader charges", "method": {"name": "r²SCAN, with Bader's analysis of the density", "program": "our DFT code", "known_error": "In our tests on over 100 crystals, our DFT code's and VASP's mean charges of an element differed by 0.01 e in the median, and by about 0.3 e at most, in perchlorates, where our DFT code's match a calculation with all the electrons."}, "notes": ["A Bader charge is not an oxidation state: in a salt it's usually smaller, and in an alloy it also counts how the atoms share the space.", "Our own script averages the atoms' charges, and gives any maximum of the density on a bond between two like atoms of a non-metal or metalloid to those atoms.", "Electrons between the atoms, as in an electride, count as an atom's unless the density has a maximum there.", "The values leave out spin–orbit coupling."], "values": {"mean_charges_e": {"Ru": -0.49, "Ir": -1.19, "Ga": 0.79, "Si": 0.88}, "mean_basin_volumes_Å3": {"Ru": 15.1, "Ir": 17.9, "Ga": 9.6, "Si": 9.8}}, "structure": {"cell": {"a": 5.941}, "sites": [["Ru", "4a", 0, 0, 0], ["Ir", "4b", 0.5, 0.5, 0.5], ["Ga", "4c", 0.25, 0.25, 0.25], ["Si", "4d", 0.75, 0.75, 0.75]], "relaxed_in": "r²SCAN", "starting_structure": "a calculated one from the Alexandria database"}, "ground_state": {"method": "r²SCAN", "program": "our DFT code", "energy_above_hull_meV_per_atom": 74, "magnetic_order": "none"}, "run_times": {"this_property": ["Our DFT code, r²SCAN single point with Bader charges (4 atoms, 16×16×16 k-mesh): 8 s on 4 vCPUs (AMD EPYC)."]}}